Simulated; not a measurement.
{"fragment": "BH", "formula": "BH", "face": "Pt(111)", "about": "Part of a network of reactions for the thermal atomic layer deposition of Pt on itself. The slab was cut from the crystal at rev-vdW-DF2's lattice (a = 3.954 Å), and is 6.8 Å thick, with its lowest 50% of atoms held. In rev-vdW-DF2's tests of this slab with Cl, CO and an adatom, a finer k-mesh than the energies' moved an energy of adsorption by up to 0.02 eV (1.5%), a wider cell (where the site was the same) by 0.03 eV (1.7%), and more held layers by 0.04 eV (2.7%), where the percentages are of those energies' mean size.", "method": "Plane-wave PAW DFT. rev-vdW-DF2 made the structures and vibrations, from starts that learned potentials proposed, and r²SCAN+rVV10, optB88-vdW and RPBE are single points on those structures. optB88-vdW is close kin to rev-vdW-DF2, so their agreement shows little, and RPBE has no dispersion, so it binds large fragments too weakly. A star marks what is adsorbed. Each fragment is alone in its cell on a clean face, where a film that grows is crowded and rough. Energies are electronic, with no zero-point energy unless they say so. The slab is Pt76, with its lowest 38 atoms held, in a cell of 1.29 nm² by 22.5 Å, with a dipole correction. Its k-mesh is 2×2 shifted for structures and 3×3 shifted for energies, which are extrapolated from a Gaussian smearing of 0.2 eV. Each energy had a search for lower electronic states. rev-vdW-DF2's also tested for a magnet, and the other methods have spin only where it found one. Free molecules and solids were relaxed in rev-vdW-DF2 too, in cells and meshes of their own, and each method has one cutoff for them and the slab. Atoms count as bonded within 1.22 times the sum of their covalent radii plus 0.1 Å, and hollows of different stacking aren't told apart. Wavenumbers are with the slab held still, so by the reduced mass the stretch of a bond to one of its atoms is too low, by up to about half where that atom is much the lighter.", "search": "The learned potential PET-MAD relaxed 32 starts, which were made by docking it at random sites. It then tried 16 changes to the lowest. Another learned potential relaxed 48 more starts. DFT relaxed 2 of the proposed structures.", "known_errors": ["Against 9 binding energies of H, O and small molecules on Ru, Rh and Ir, derived from measurements, the mean absolute error was 0.33 eV (29% of the mean size) in rev-vdW-DF2, 0.49 (43%) in r²SCAN+rVV10, 0.33 (29%) in optB88-vdW and 0.29 (25%) in RPBE. In rev-vdW-DF2, all of them were too strong. RPBE's error is mostly that of NH₃ and two alkanes, which it binds too weakly or not at all. In rev-vdW-DF2, 7 differences between them of over 0.2 eV (0.61 on average) were 25% off, and 100% had the right sign. So rev-vdW-DF2 missed our pass mark (0.2 eV and 25%, with differences under 50% off and 85% right in sign). Trends between faces are barely tested. No measured case had a halogen, a precursor or a large ligand, or was on Mo or a compound.", "A random 75 early fragments were searched again, about three times as hard and from another seed. In rev-vdW-DF2 that found a state over 0.1 eV lower (3% of a mean formation energy) in 6 of them, by at most 0.8 eV. The larger ones among them had had about 50 to 65 starts on PET-MAD, where later ones have 112."], "first_starts_that_became_something_else_on_PET-MAD": {"B* + H*": 1}, "formation_energy_eV": {"reaction": "BH3(g) → BH* + H2(g)", "rev-vdW-DF2": -2.34, "r²SCAN+rVV10": -2.52, "optB88-vdW": -2.23, "RPBE": -2.02, "range": "0.50 eV, 22% of their mean size (0.29 eV without RPBE)", "signs": "agree"}, "in_rev-vdW-DF2": {"bonded": "B to 3 Pt", "bonds_to_the_slab_Å": {"B1–Pt(s)": [2.08, 2.09, 2.09]}, "own_bonds_Å": {"B1–H2": 1.2}, "bader_charge_e": 0.5, "bader_charges_e": {"B1": 1.03, "H2": -0.53}, "work_function_eV": {"clean": 5.95, "with_it": 5.91}, "d_band_centre_of_the_bonded_atoms_when_clean_eV": -2.18, "largest_move_of_a_slab_atom_Å": 0.13, "wavenumbers_cm-1": "342 344 563 592 598 2540", "structure_Å": "B1 0.00 0.00 1.42; H2 0.00 0.00 2.62; Pt(s) -0.98 1.31 0.12; Pt(s) 1.62 0.18 0.12; Pt(s) -0.65 -1.50 0.12"}, "run_times": ["a search for a fragment's poses with the learned potential PET-MAD (78 atoms): 111 s on 16 vCPUs (AMD EPYC).", "relaxations with a learned potential, and not DFT (78 atoms): 4 s on one shared H100.", "rev-vdW-DF2 relaxation of a slab, 3 runs (76 to 78 atoms): 85 to 118 s each on 16 vCPUs (AMD EPYC, Intel Xeon).", "rev-vdW-DF2 single point on a slab, with a search for lower electronic states, 3 runs (76 to 78 atoms): 46 to 491 s each on 16 vCPUs (AMD EPYC, Intel Xeon).", "r²SCAN+rVV10 single point on a slab, with a search for lower electronic states, 2 runs (76 to 78 atoms): 208 to 247 s each on 16 vCPUs (AMD EPYC).", "optB88-vdW single point on a slab, with a search for lower electronic states, 2 runs (76 to 78 atoms): 71 to 81 s each on 16 vCPUs (AMD EPYC).", "RPBE single point on a slab, with a search for lower electronic states, 2 runs (76 to 78 atoms): 78 to 152 s each on 16 vCPUs (AMD EPYC, Intel Xeon).", "rev-vdW-DF2 force constants of an adsorbate by finite differences in the DFT code (78 atoms): 703 s on 16 vCPUs (Intel Xeon)."]}